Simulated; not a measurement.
{"formula": "ZrV3Rh6", "space_group": "P2_1/m", "property": "relaxed structure and formation energy", "method": {"name": "r²SCAN", "program": "dft", "known_error": "On magnetic metals in our tests, it missed measured formation enthalpies by 0.08 eV per atom and volumes by 2% on average. Its competing phases and elements may have used any of our builds. Put on one zero, their energies agreed within 0.13 meV per atom in nine of ten, but about one magnetic run in fifty ended in another state."}, "notes": ["A learned potential took the relaxation's first steps, and DFT finished it. No distortion of lower symmetry was looked for, except any that an order of spins or orbitals brings, so the crystal may be unstable against one.", "The hull is built from a list of measured and predicted phases of these elements, in the same method. Most of those were relaxed by a learned potential and then loosely by DFT, which in a few left the potential's cell as it was.", "In our tests the cohesive energies of 22 transition metals missed by 0.4 eV per atom on average, and a compound carries its elements' errors in proportion.", "The states at the Fermi level are averaged over about 0.1 eV.", "A label such as V1 counts that element's sites, in the structure's order.", "The formation energy is relative to ω-Zr (lower in r²SCAN than its usual form), bcc V and fcc Rh.", "Our list of phases has no other structure of this formula, so none was compared.", "r²SCAN can give a metal moments that are too large, or that the real one lacks, and can choose the wrong order."], "caution": "Some of these results are doubtful; see the notes after them.", "structure": {"cell": {"a": 8.322, "b": 3.921, "c": 8.789, "beta": 93.6}, "sites": [["Zr", "2e", 0.0667, 0.25, 0.3802], ["V", "2e", 0.2487, 0.25, 0.0259], ["V", "2e", 0.439, 0.25, 0.6097], ["V", "2e", 0.6626, 0.25, 0.1836], ["Rh", "2e", 0.1619, 0.25, 0.7138], ["Rh", "2e", 0.3859, 0.25, 0.308], ["Rh", "2e", 0.5327, 0.25, 0.899], ["Rh", "2e", 0.7282, 0.25, 0.4887], ["Rh", "2e", 0.8363, 0.25, 0.8006], ["Rh", "2e", 0.9382, 0.25, 0.0896]], "relaxed_in": "r²SCAN", "before_relaxation": {"source": "a calculated one from the Alexandria database", "space_group": "P2_1/m", "cell": {"a": 8.418, "b": 3.947, "c": 8.817, "beta": 93.12}, "sites": [["Zr", "2e", 0.0679, 0.25, 0.3816], ["V", "2e", 0.2513, 0.25, 0.0229], ["V", "2e", 0.4372, 0.25, 0.6112], ["V", "2e", 0.6642, 0.25, 0.1827], ["Rh", "2e", 0.1599, 0.25, 0.7123], ["Rh", "2e", 0.3874, 0.25, 0.3083], ["Rh", "2e", 0.5329, 0.25, 0.8994], ["Rh", "2e", 0.7267, 0.25, 0.4891], ["Rh", "2e", 0.8358, 0.25, 0.8016], ["Rh", "2e", 0.939, 0.25, 0.0907]]}}, "values": {"formation_energy_eV_per_atom": -0.517, "energy_above_hull_meV_per_atom": 44, "cohesive_energy_eV_per_atom": 5.75, "band_gap_eV": 0.0, "states_at_fermi_level_per_eV_per_atom": 0.73, "unenhanced_sommerfeld_coefficient_mJ_per_K2_per_mol_of_atoms": 1.72, "density_g_per_cm3": 9.99, "volume_Å3_per_atom": 14.31, "magnetic_order": "ferromagnetic", "kind_of_order_is_decided_in_this_method": false, "net_moment_μB_per_formula_unit": 2.27, "dimensions_of_bonding": 3, "is_polar": false, "nearest_neighbours_Å": {"V–Rh": 2.49, "Zr–Rh": 2.68}, "neighbours": {"Zr": "10 Rh at 2.68 to 3.03 Å and 2 Zr at 3.13 Å", "V1": "10 Rh at 2.61 to 2.79 Å and 2 V at 2.82 Å [cuboctahedron]", "V2": "8 Rh at 2.52 to 2.69 Å and 4 V (2 at 2.84 and 2 at 2.97 Å) [distorted cuboctahedron]", "V3": "8 Rh at 2.49 to 2.70 Å and 4 V (2 at 2.82 and 2 at 2.84 Å) [cuboctahedron]", "Rh1 and Rh4": "4 V at 2.52 to 2.79 Å, 5 Rh at 2.78 to 2.86 Å and 3 Zr at 2.80 to 3.03 Å", "Rh2": "5 V (2 at 2.52, 1 at 2.61 and 2 at 2.66 Å), 1 Zr at 2.77 Å and 6 Rh (2 at 2.79, 2 at 2.82 and 2 at 2.85 Å)", "Rh3": "7 V at 2.61 to 2.73 Å and 5 Rh (3 at 2.72 and 2 at 2.79 Å) [cuboctahedron]", "Rh5": "2 V at 2.61 Å, 8 Rh at 2.63 to 2.86 Å and 2 Zr at 2.68 Å [cuboctahedron]", "Rh6": "4 V (1 at 2.49, 2 at 2.66 and 1 at 2.68 Å), 7 Rh at 2.63 to 2.84 Å and 1 Zr at 2.71 Å [cuboctahedron]"}, "shortest_distances_of_other_pairs_Å": {"Zr–V": 3.55}, "lowest_mixture_of_other_formulas": [{"formula": "VRh", "space_group": "Cmmm", "share_of_atoms": 0.6, "formation_energy_eV_per_atom": -0.442, "structure_is_from": "the Materials Project"}, {"formula": "ZrRh3", "space_group": "Pm-3m", "share_of_atoms": 0.4, "formation_energy_eV_per_atom": -0.74, "structure_is_from": "the Materials Project"}], "energy_above_that_mixture_meV_per_atom": 44}, "notes_on_the_results": {"notes": ["The magnetic order is undecided, since the lowest states are too close to rank with confidence."]}, "run_times": {"relaxation_and_ground_state": ["The learned potential PET-OMat, first guess at the structure, which DFT may not use (20 atoms): 6 s on 4 vCPUs (AMD EPYC).", "r²SCAN single point (20 atoms, 36 k-points, spin-polarised): 43 s on 4 vCPUs (Intel Xeon).", "r²SCAN single point, 48 runs: from 6 s (20 atoms, 168 k-points, light settings) to 19 min (80 atoms, 96 k-points, spin-polarised) on 16 vCPUs, summing to 2.0 h.", "r²SCAN relaxation, 4 runs (spin-polarised): from 62 s (40 atoms, 80 k-points, 7 steps) to 5.7 min (80 atoms, 36 k-points, 7 steps) on 16 vCPUs, summing to 10 min.", "r²SCAN single point, 2 runs (spin-polarised, light settings): 4.5 min (20 atoms, 168 k-points) and 16 min (40 atoms, 90 k-points) on 16 vCPUs (Intel Xeon).", "r²SCAN single point, 3 runs (40 atoms, spin-polarised, light settings): from 14 min (90 k-points) to 38 min (96 k-points) on 32 vCPUs, summing to 68 min.", "r²SCAN single point, with its SCF unconverged, 3 runs (40 atoms, spin-polarised, light settings): from 17 min to 23 min (both of those: 90 k-points) on 16 vCPUs (Intel Xeon), summing to 58 min.", "r²SCAN single point with band energies (20 atoms, 384 k-points, bands at 226 k-points, spin-polarised): 1.8 min on 16 vCPUs (Intel Xeon).", "Together these used 92 vCPU-hours."]}}